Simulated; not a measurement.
{"formula": "C4H18N2O9P2Zn", "space_group": "P-1", "property": "band gap", "method": {"name": "HSE06, without phonons or spin–orbit coupling, but for the values that name the coupling", "program": "dft"}, "notes": ["Coordinates of k are in the reciprocal axes of the conventional cell."], "structure": {"cell": {"a": 8.089, "b": 8.67, "c": 8.737, "alpha": 88.09, "beta": 90.31, "gamma": 90.31}, "sites": [["N", "2i", 0.0309, 0.3049, 0.0979], ["N", "2i", 0.4486, 0.8714, 0.672], ["H", "2i", 0.0343, 0.2811, 0.2148], ["H", "2i", 0.0577, 0.0472, 0.6309], ["H", "2i", 0.0553, 0.4828, 0.8335], ["H", "2i", 0.0759, 0.7417, 0.95], ["H", "2i", 0.1534, 0.5177, 0.1032], ["H", "2i", 0.1246, 0.8324, 0.1912], ["H", "2i", 0.165, 0.1068, 0.0454], ["H", "2i", 0.1696, 0.2562, 0.9006], ["H", "2i", 0.2873, 0.2774, 0.0713], ["H", "2i", 0.2874, 0.7649, 0.1258], ["H", "2i", 0.3222, 0.8622, 0.6449], ["H", "2i", 0.3321, 0.0504, 0.4329], ["H", "2i", 0.3879, 0.6008, 0.9658], ["H", "2i", 0.4004, 0.9119, 0.9021], ["H", "2i", 0.4018, 0.0811, 0.7806], ["H", "2i", 0.4085, 0.0082, 0.1673], ["H", "2i", 0.4624, 0.1667, 0.5458], ["H", "2i", 0.4922, 0.7606, 0.6979], ["Zn", "2i", 0.258, 0.4562, 0.4679], ["C", "2i", 0.0286, 0.4761, 0.08], ["C", "2i", 0.1736, 0.2311, 0.0235], ["C", "2i", 0.4618, 0.9709, 0.8061], ["C", "2i", 0.4604, 0.0725, 0.4659], ["P", "2i", 0.0652, 0.7659, 0.5046], ["P", "2i", 0.4602, 0.4654, 0.7715], ["O", "2i", 0.0102, 0.155, 0.6461], ["O", "2i", 0.0681, 0.3318, 0.4135], ["O", "2i", 0.124, 0.89, 0.6131], ["O", "2i", 0.2109, 0.6725, 0.4505], ["O", "2i", 0.1912, 0.8298, 0.0984], ["O", "2i", 0.3542, 0.3808, 0.6565], ["O", "2i", 0.3382, 0.5717, 0.8628], ["O", "2i", 0.4161, 0.4196, 0.305], ["O", "2i", 0.4555, 0.6478, 0.1174]], "relaxed_in": "r²SCAN+rVV10", "starting_structure": "a measured one from the Crystallography Open Database"}, "values": {"band_gap_eV": 6.83, "gap_type": "direct", "valence_top_at": "Γ", "conduction_bottom_at": "Γ", "least_direct_gap_eV": 6.83, "band_gap_with_spin_orbit_eV": 6.83}, "ground_state": {"method": "r²SCAN+rVV10", "program": "dft", "energy_above_hull_meV_per_atom": 63, "band_gap_eV": 5.46, "magnetic_order": "none"}, "notes_on_the_results": {"notes": ["The valence bands are as high at a point near k = (0.02, 0.47, −0.29), to within 0.01 eV.", "Spin–orbit coupling doesn't change the gap in r²SCAN on this structure, and so is taken not to change HSE06's."], "on_the_method": {"known_error": "In our tests on 19 crystals other than halides to which it gave over 6 eV, HSE06 missed the measured gap, mostly an edge of absorption, by 0.65 eV on average, and was usually too narrow."}}, "run_times": {"this_property": ["HSE06 single point with band energies (72 atoms, 12 k-points, bands at 7 k-points): 34 s on 32 vCPUs (AMD EPYC).", "r²SCAN single point, 2 runs (72 atoms): 10 s (16 k-points) and 26 s (72 k-points) on 16 vCPUs (AMD EPYC).", "r²SCAN single point with band energies, 2 runs (72 atoms, 16 k-points): 18 s (bands at 22 k-points) and 37 s (bands at 77 k-points) on 16 vCPUs (AMD EPYC).", "r²SCAN+SOC single point with band energies (72 atoms, 16 k-points, with a search for the band edges over many further k-points): 47 s on 16 vCPUs (AMD EPYC).", "Together these used 55 vCPU-minutes.", "Of these, the runs added for a study of the band edges with spin–orbit coupling (methods run: r²SCAN, r²SCAN+SOC) used 37 vCPU-minutes.", "A calculation may also rest on runs that weren't added for it."]}}